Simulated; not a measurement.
{"formula": "ZrVAg", "space_group": "P4/nmm", "property": "electric field gradients and quadrupole couplings", "method": {"name": "r²SCAN", "program": "dft", "known_error": "In our tests on 74 crystals, none a known magnet or with a U, 83 quadrupole couplings lay typically 10% from the measured ones, but small ones can be far off, and in four salts with nearly degenerate d orbitals Fe's Mössbauer splittings were mostly 1.6 to 3 times too large."}, "notes": ["The gradients are for atoms at rest. Vzz is the tensor's principal value of largest size. A coupling is the size of eQVzz/h, for the isotope's tabulated quadrupole moment Q (Stone, IAEA, INDC(NDS)-0833, 2021).", "The gradients are those of the magnetic state, whose order, uneven filling of the orbitals or slight distortion can give a site a gradient or an asymmetry that the structure's symmetry forbids. Where it makes a site's atoms differ, the largest is given. An NQR line leaves out the hyperfine field of that order, which would split it."], "caution": "Some of these results are doubtful; see the notes after them.", "structure": {"origin_choice": 2, "cell": {"a": 3.093, "c": 11.346}, "sites": [["Zr", "2c", 0.25, 0.25, 0.2274], ["V", "2c", 0.25, 0.25, 0.9391], ["Ag", "2c", 0.25, 0.25, 0.582]], "relaxed_in": "r²SCAN", "starting_structure": "a calculated one from the Alexandria database"}, "values": {"sites": {"Zr": {"Vzz_1e21_V_per_m2": -2.76, "asymmetry": 0.32, "isotope": "91Zr", "quadrupole_coupling_size_MHz": 11.8, "highest_NQR_line_MHz": 3.46}, "V": {"Vzz_1e21_V_per_m2": 2.04, "asymmetry": 0.99, "isotope": "51V", "quadrupole_coupling_size_MHz": 2.57, "highest_NQR_line_MHz": 0.493}, "Ag": {"Vzz_1e21_V_per_m2": -1.9, "asymmetry": 0.09}}}, "ground_state": {"method": "r²SCAN", "program": "dft", "energy_above_hull_meV_per_atom": 84, "magnetic_order": "antiferromagnetic"}, "notes_on_the_results": {"notes": ["By Löwdin's projections, V's d orbitals hold 3.92 electrons, and dxy + dx²−y² − (dxz + dyz)/2 − dz² is 0.00, with z along the axis of Vzz. These counts move charge from anions to cations, so they compare only between sites with like neighbours, and to about 0.03 electron. A positive imbalance makes Vzz more positive, but uneven p orbitals, which aren't counted, often outweigh it.", "At Zr and Ag, a coarser mesh of k-points may change the gradient by up to a quarter, or by 0.04 × 10²¹ V/m² where it is small.", "Where the asymmetry is near 1, Vzz's sign and axis say little.", "The remaining notes are on the crystal's structure and ground state.", "Only some starts reach its moments, and DFT often gives such a metal moments that the real one lacks, so this one's may not be real.", "In its magnetic order, a distortion strains the crystal by up to 0.6%, which is averaged out in the structure that is given."]}, "run_times": {"this_property": ["r²SCAN single point with electric field gradients, 2 runs (12 atoms, spin-polarised): 25 s (384 k-points) and 52 s (880 k-points) on 16 vCPUs (AMD EPYC).", "r²SCAN single point (12 atoms, 384 k-points, spin-polarised): 40 s on 16 vCPUs (Intel Xeon).", "Together these used 31 vCPU-minutes."]}}